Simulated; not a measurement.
{"formula": "CaHfO3", "space_group": "Pnma", "property": "Raman spectrum", "method": {"name": "harmonic modes at Γ, from force constants, Born charges and Raman tensors by perturbation theory in r²SCAN, with Placzek's formula for a powder's areas at 532 nm and 300 K, off resonance", "program": "The DFT code, with our own scripts for the modes, their symmetries and their areas", "known_error": "In our tests on 40 insulators, half of 110 measured Raman lines were met within 1.4%, and nine in ten within 7%; the line of largest area was the one that is measured strongest in 8 of 10 crystals (whose spectra we took from memory), and no efficiency was set against a measured one."}, "notes": ["Strongest means of largest area. Widths aren't calculated, and a narrow line may stand taller.", "Only a few kinds of bond are examined in naming a mode's motion, so it may also stretch others.", "The values leave out spin–orbit coupling.", "The remaining notes are on the crystal's structure and ground state.", "The gap in r²SCAN is typically 20 to 30% too narrow, by our tests."], "caution": "Some of these results are doubtful; see the notes after them.", "values": {"lines_allowed_by_symmetry": 24, "strongest_line_cm-1": 446, "strongest_line_percent_of_area": 17, "strongest_line_efficiency_1e-9_per_cm_per_sr": 30, "total_efficiency_1e-9_per_cm_per_sr": 170, "lines": [{"frequency_cm-1": 143, "symmetry": "Ag", "area_percent_of_strongest": 14, "kinetic_energy_and_motion": "O 71%, Ca 29%"}, {"frequency_cm-1": 167, "symmetry": "B3g", "area_percent_of_strongest": 6, "kinetic_energy_and_motion": "Ca 80%, O 20%"}, {"frequency_cm-1": 182, "symmetry": "B1g", "area_percent_of_strongest": 7, "kinetic_energy_and_motion": "O 84%, Ca 16%"}, {"frequency_cm-1": 185, "symmetry": "Ag", "area_percent_of_strongest": 2, "kinetic_energy_and_motion": "Ca 93%"}, {"frequency_cm-1": 192, "symmetry": "B2g", "area_percent_of_strongest": 3, "kinetic_energy_and_motion": "Ca 94%"}, {"frequency_cm-1": 214, "symmetry": "B2g", "area_percent_of_strongest": 60, "kinetic_energy_and_motion": "O 51%, Ca 49%"}, {"frequency_cm-1": 230, "symmetry": "B1g", "area_percent_of_strongest": 20, "kinetic_energy_and_motion": "Ca 67%, O 33%"}, {"frequency_cm-1": 240, "symmetry": "B2g", "area_percent_of_strongest": 3, "kinetic_energy_and_motion": "Ca 51%, O 49%"}, {"frequency_cm-1": 263, "symmetry": "Ag", "area_percent_of_strongest": 71, "kinetic_energy_and_motion": "Ca 74%, O 26%"}, {"frequency_cm-1": 297, "symmetry": "Ag", "area_percent_of_strongest": 39, "kinetic_energy_and_motion": "O 100%"}, {"frequency_cm-1": 315, "symmetry": "B3g", "area_percent_of_strongest": 4, "kinetic_energy_and_motion": "O 80%, Ca 20%"}, {"frequency_cm-1": 360, "symmetry": "B2g", "area_percent_of_strongest": 2, "kinetic_energy_and_motion": "O 96%"}, {"frequency_cm-1": 365, "symmetry": "Ag", "area_percent_of_strongest": 51, "kinetic_energy_and_motion": "O 97%"}, {"frequency_cm-1": 366, "symmetry": "B1g", "area_percent_of_strongest": 13, "kinetic_energy_and_motion": "O 85%, Ca 15%"}, {"frequency_cm-1": 432, "symmetry": "B2g", "area_percent_of_strongest": 18, "kinetic_energy_and_motion": "O 98%"}, {"frequency_cm-1": 439, "symmetry": "B3g", "area_percent_of_strongest": 15, "kinetic_energy_and_motion": "O 100%"}, {"frequency_cm-1": 446, "symmetry": "Ag", "area_percent_of_strongest": 100, "kinetic_energy_and_motion": "O 100%"}, {"frequency_cm-1": 478, "symmetry": "B2g", "area_percent_of_strongest": 29, "kinetic_energy_and_motion": "O 100%"}, {"frequency_cm-1": 580, "symmetry": "B3g", "area_percent_of_strongest": 64, "kinetic_energy_and_motion": "O 100%; stretches Hf–O"}, {"frequency_cm-1": 584, "symmetry": "B1g", "area_percent_of_strongest": 24, "kinetic_energy_and_motion": "O 100%; stretches Hf–O"}, {"frequency_cm-1": 590, "symmetry": "Ag", "area_percent_of_strongest": 32, "kinetic_energy_and_motion": "O 100%; stretches Hf–O"}, {"frequency_cm-1": 734, "symmetry": "B1g", "area_percent_of_strongest": "<1", "kinetic_energy_and_motion": "O 98%; stretches Hf–O"}, {"frequency_cm-1": 773, "symmetry": "B2g", "area_percent_of_strongest": "<1", "kinetic_energy_and_motion": "O 100%; stretches Hf–O"}, {"frequency_cm-1": 794, "symmetry": "B3g", "area_percent_of_strongest": "<1", "kinetic_energy_and_motion": "O 100%; stretches Hf–O"}], "optical_modes_by_where_symmetry_allows_them": {"Raman": "7Ag + 5B1g + 7B2g + 5B3g", "infrared": "9B1u + 7B2u + 9B3u", "neither Raman nor infrared": "8Au"}, "mean_electronic_permittivity": 4.09}, "structure": {"cell": {"a": 5.734, "b": 7.969, "c": 5.555}, "sites": [["Ca", "4c", 0.0503, 0.25, 0.4869], ["Hf", "4a", 0, 0, 0], ["O", "4c", 0.4616, 0.25, 0.604], ["O", "8d", 0.2013, 0.555, 0.6987]], "relaxed_in": "r²SCAN", "starting_structure": "a calculated one from the Materials Project"}, "ground_state": {"method": "r²SCAN", "program": "dft", "energy_above_hull_meV_per_atom": 0, "magnetic_order": "none"}, "notes_on_the_results": {"notes": ["The line at 263 cm⁻¹ is 71% as strong as the strongest, so the calculation's error could make them change places.", "In the vibration at 446 cm⁻¹, with the largest move of an atom taken as 0.1 Å, the first-order changes of length include −0.03 to +0.03 Å for Hf–O (2.08 to 2.09 Å long) and −0.09 to +0.05 Å for Ca–O (2.33 to 2.65 Å long, and changing most at 2.33).", "For the three strongest lines, the sites with at least 15% of the kinetic energy are: O1 (53%) and O2 (47%) in the Ag line at 446 cm⁻¹; Ca (74%) and O2 (23%) in the Ag line at 263 cm⁻¹; O1 (69%) and O2 (31%) in the B3g line at 580 cm⁻¹. An element's sites are numbered in the structure's order.", "A separate calculation of its harmonic spectrum, by frozen waves, found no imaginary mode at its own wavevectors."]}, "run_times": {"this_property": ["r²SCAN DFPT Γ-point phonons, permittivity and Born charges with their ground state (20 atoms, 36 k-points, further k-points of its own for the field's response): 6 s on one H100 GPU.", "r²SCAN DFPT Raman tensors and χ⁽²⁾ with their ground state (20 atoms, 18 k-points, 48-point k-mesh for the density and further k-points of its own for the field's response): 2.6 min on 16 vCPUs (Intel Xeon).", "Together these used 42 vCPU-minutes and 6 s of an H100."]}}